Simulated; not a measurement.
{"formula": "Cs2AgSnCl6", "space_group": "I4/mmm", "property": "Mössbauer parameters", "of": {"nucleus": "119Sn"}, "method": {"name": "r²SCAN+rVV10", "program": "dft", "known_error": "In our tests its isomer shifts missed 27 measured ones by 0.12 mm/s on average, and its splittings were typically a quarter off, and too large for tin(II)."}, "notes": ["The parameters are for atoms at rest. Velocities are for the γ ray of 23.87 keV. The splitting has the sign of eQVzz, for the excited level's tabulated quadrupole moment Q of −132 mb (Stone, IAEA, INDC(NDS)-0833, 2021).", "The isomer shift is against CaSnO₃ or SnO₂, from the density at the nucleus by a straight line that is fitted to the measured shifts of 27 sites. How well it ranks similar crystals hasn't been tested.", "Spin–orbit coupling is left out, which can move the gradients at and beside Sn. In our tests it moved some heavy elements' by next to nothing, and Bi's in Bi₂Se₃ by over half."], "caution": "The crystal's structure or ground state is in some doubt; see the notes after the results.", "values": {"sites": {"Sn": {"isomer_shift_mm_per_s": 2.89, "quadrupole_splitting_mm_per_s": -0.01, "Vzz_1e21_V_per_m2": 0.09, "asymmetry": 0, "Vzz_axis": "along c (towards a neighbouring Cl)"}}}, "structure": {"cell": {"a": 7.438, "c": 10.486}, "sites": [["Cs", "4d", 0, 0.5, 0.25], ["Ag", "2a", 0, 0, 0], ["Sn", "2b", 0, 0, 0.5], ["Cl", "4e", 0, 0, 0.2508], ["Cl", "8h", 0.2516, 0.2516, 0]], "relaxed_in": "r²SCAN+rVV10", "starting_structure": "a calculated one from the Open Quantum Materials Database"}, "ground_state": {"method": "r²SCAN+rVV10", "program": "dft", "energy_above_hull_meV_per_atom": 54, "magnetic_order": "none"}, "notes_on_the_results": {"notes": ["By Löwdin's projections, Sn's valence shell holds 1.56 s and 1.57 p electrons, of which the p orbital along the axis of Vzz holds 0.52 electrons, and the two across it 0.52 each on average. These counts move charge from anions to cations, so they compare only between sites with like neighbours, and to about 0.03 electron. In our tests an imbalance of under 0.2 electron followed the gradient poorly. In a few test crystals an s electron was worth about +3.6 mm/s of shift, and a p electron −0.4.", "The remaining notes are on the crystal's structure and ground state.", "The crystal's structure is within 0.1 Å of space group Fm-3m.", "The crystal's relaxation began in space group I4/m with 10 atoms in the primitive cell, and ended within 0.03 Å of the higher symmetry of space group I4/mmm.", "In our runs, under 1% of the halogen-rich crystals that began from a measured structure were metals without moments. So the real crystal may distort, split its valences or take moments, and have a gap, though HSE06 seldom opened one in such a metal's own structure."]}, "run_times": {"this_property": ["r²SCAN+rVV10 single point with electric field gradients, 2 runs (10 atoms): 19 s (9×9×9 k-mesh) and 26 s (11×11×11 k-mesh) on 16 vCPUs (Intel Xeon).", "r²SCAN+rVV10 single point (10 atoms, 300 k-points): 12 s on 16 vCPUs (Intel Xeon).", "Together these used 15 vCPU-minutes."]}}